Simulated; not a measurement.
{"formula": "LaGaSe2", "space_group": "Pm", "property": "orbital make-up of the electronic states", "method": {"name": "r²SCAN+rVV10, with Löwdin's projections of the states", "program": "our DFT code", "known_error": "In our tests on 61 crystals, our DFT code and VASP agreed within 0.05 eV on a centre and 1 point on a share nine times in ten, but another choice of orbitals often changes a share by 10 to 60% of itself, and typically moves a centre by 0.1 eV, or by 0.3 for an early metal's d and 0.7 for a metal's p."}, "notes": ["Our DFT code projects the states on free atoms' orbitals, made orthogonal by Löwdin's method, and our own script averages over energy, so counts and shares are approximate.", "A shell's centre is the mean energy of the middle 80% of its filled states, over all its element's atoms, and its marks are the means around their 10% and 90% points. Its count includes its share of the bonds, so a formally empty shell has one too.", "Energies are from the valence-band top, and states are counted down to −12 eV, or −17 for La 5d, Ga 4s, Ga 4p and Se 4p. A shell may have gaps between its marks, so its centre is a mean and needn't be a level. Weight in a distant band can pull a mark far out, and the centre too.", "The shares of the highest filled and the lowest empty state are means over any states that are degenerate with them. Those within 0.3 eV can differ, since a flatter band nearby can outweigh that state.", "The rest of the states lies in shells that aren't named, such as most elements' outer s, or in no orbital, as between the atoms. Most metals' empty p shells aren't projected on, so their neighbours' counts and shares take in part of that weight.", "The d shell of La is wide enough to take in part of the neighbours' states, so its weight in the filled states can be too high.", "The f shell of La is empty in the free atom, so its count is mixed in from other states, and its weight in the filled states depends much on the projection.", "r²SCAN puts the empty f levels of La too low, so their share of the lowest empty states can be too high.", "These states are calculated without spin–orbit coupling, which would split Se 4p."], "caution": "The crystal's structure or ground state is in some doubt; see the notes after the results.", "values": {"filled_shells": {"La 5d": {"electrons_per_atom": 1.9, "centre_eV": null, "lower_mark_eV": null, "upper_mark_eV": -1.1}, "La 4f": {"electrons_per_atom": 0.2, "centre_eV": -2.03, "lower_mark_eV": -4.0, "upper_mark_eV": -0.6}, "Ga 4s": {"electrons_per_atom": 1.4, "centre_eV": -5.2, "lower_mark_eV": -8.9, "upper_mark_eV": -0.9}, "Ga 4p": {"electrons_per_atom": 1.5, "centre_eV": null, "lower_mark_eV": null, "upper_mark_eV": -1.0}, "Se 4p": {"electrons_per_atom": 4.5, "centre_eV": -3.17, "lower_mark_eV": -5.4, "upper_mark_eV": -1.7}}, "shares_within_0.3_eV_of_the_valence_band_top_percent": {"Se 4p": 32, "Ga 4p": 30, "Ga 4s": 16, "La 5d": 12, "La 4f": 8, "the rest": 3}, "shares_within_0.3_eV_of_the_conduction_band_bottom_percent": {"La 5d": 50, "La 4f": 17, "Se 4p": 11, "Ga 4s": 10, "Ga 4p": 4, "the rest": 9}, "shares_of_the_highest_filled_state_percent": {"Ga 4p": 37, "Se 4p": 29, "Ga 4s": 13, "La 5d": 9, "La 4f": 8, "the rest": 3}, "shares_of_the_lowest_empty_state_percent": {"La 5d": 53, "Ga 4s": 12, "La 4f": 12, "Se 4p": 9, "Ga 4p": 4, "the rest": 10}}, "structure": {"cell": {"a": 4.212, "b": 4.24, "c": 5.866, "beta": 110.11}, "sites": [["La", "1a", 0, 0, 0], ["Ga", "1b", 0.3267, 0.5, 0.4151], ["Se", "1a", 0.7149, 0, 0.4231], ["Se", "1b", 0.4369, 0.5, 0.8574]], "relaxed_in": "r²SCAN+rVV10", "starting_structure": "a calculated one from the Alexandria database"}, "ground_state": {"method": "r²SCAN+rVV10", "program": "our DFT code", "energy_above_hull_meV_per_atom": 28, "magnetic_order": "none"}, "notes_on_the_results": {"notes": ["Part of La 5d lies far down, among the s bands, which pull its lower mark down to −10.4 eV, and can pull its centre too, which comes out at −3.47 eV, so neither is given as a value.", "Part of Ga 4p lies far down, among the s bands, which pull its lower mark down to −13.2 eV, and can pull its centre too, which comes out at −4.31 eV, so neither is given as a value.", "The remaining notes are on the crystal's structure and ground state.", "At its size, the gap in r²SCAN+rVV10 is typically 20 to 40% too narrow, by our tests, and can be under half the real one."]}, "run_times": {"this_property": ["Our DFT code, r²SCAN+rVV10 single point with density of states (4 atoms, 336 k-points, 1,820-point k-mesh for the density of states): 21 s on 16 vCPUs (AMD EPYC)."]}}